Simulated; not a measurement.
{"formula": "Tl3PuS3", "space_group": "P2_1/m", "property": "refractive index and optical absorption", "method": {"name": "r²SCAN+rVV10 by independent particles, moved to HSE06's gap, without excitons, local fields, phonons or spin–orbit coupling", "program": "dft", "known_error": "In our test on PbTe, whose gap spin–orbit coupling nearly closes, this method falsely made it a solar cell of 28% efficiency."}, "notes": ["Spin–orbit coupling, which is left out, splits a partly filled f shell, and may change the gap and this spectrum markedly.", "The onsets share the error of HSE06's gap. We have no test on such magnets, and in our tests on four magnetic dioxides of actinides HSE06 missed the measured gap by 0.3 eV on average.", "The remaining notes are on the crystal's structure and ground state.", "A partly filled 5f shell has several states in r²SCAN, and a calculation can end in one that is up to 0.1 eV per atom above the lowest, with another gap and another ranking of the magnetic orders.", "r²SCAN puts the filled 5f levels of plutonium too high and the empty ones too low, so the real gap may be much wider than r²SCAN's.", "The ground state's two gaps alone don't show whether spin–orbit coupling has inverted the bands.", "With spin–orbit coupling a gap in r²SCAN+rVV10 is usually too narrow, unless the bands are inverted, so it needn't be nearer the real one than the gap without.", "r²SCAN+rVV10 can choose the wrong magnetic order, or give one to a crystal that really has none."], "caution": "Some of these results are doubtful; see the notes after them.", "values": {"refractive_index_at_long_wavelengths": 2.73, "electronic_permittivity": 7.46, "refractive_index_at_589_nm": 2.9, "refractive_index_at_589_nm_by_polarisation": {"at 22° from a": 2.83, "along b": 2.93, "at 29° from c": 2.94}, "birefringence_at_long_wavelengths": 0.089, "birefringence_at_589_nm": 0.109, "abbe_number": null, "onset_of_direct_absorption_at_1_per_μm_eV": 1.55, "onset_above_band_gap_eV": 0.44, "onset_of_direct_absorption_at_10_per_μm_eV": 2.98, "direct_absorption_at_589_nm_per_μm": 4.0, "efficiency_of_an_ideal_solar_cell_0.5_μm_thick_by_direct_absorption_percent": 20.1}, "structure": {"cell": {"a": 8.497, "b": 4.136, "c": 11.75, "beta": 97.42}, "sites": [["Tl", "2e", 0.105, 0.25, 0.3521], ["Tl", "2e", 0.1811, 0.25, 0.8555], ["Tl", "2e", 0.6683, 0.25, 0.884], ["Pu", "2e", 0.6117, 0.25, 0.3825], ["S", "2e", 0.1676, 0.25, 0.6037], ["S", "2e", 0.6117, 0.25, 0.6198], ["S", "2e", 0.577, 0.25, 0.1459]], "relaxed_in": "r²SCAN+rVV10", "starting_structure": "a calculated one from the Alexandria database"}, "ground_state": {"method": "r²SCAN+rVV10", "program": "dft", "energy_above_hull_meV_per_atom": 0, "magnetic_order": "ferromagnetic", "kind_of_order_is_decided_in_this_method": false}, "notes_on_the_results": {"notes": ["Spin–orbit coupling takes much of r²SCAN+rVV10's gap, so this spectrum, which lacks it, may be far from the real one.", "Every transition is moved up by 0.90 eV, which makes the least direct gap 1.45 eV, as in HSE06. The band gap in HSE06 is 1.12 eV, and without a phonon or the flip of a spin nothing is absorbed between the two.", "The transition across r²SCAN+rVV10's least direct gap, at Γ, is weak: its Kane energy 2|p|²/m is 0.08 eV, as a mean over polarisations. The first transition at that point whose mean Kane energy is 1 eV or more lies 1.46 eV higher.", "Some polarisation reaches 1 per μm at 1.52 eV, and at 1.68 eV all of them do, a spread of 0.16 eV. The first polarisation lies along c and the last at 26° from a, 69° apart. In between, the strongest absorption falls back to 1.8 per μm, at 1.62 eV.", "Up to 8 eV, the mean ε₂, smoothed by 0.1 eV, has peaks of 1.4 at 1.9 eV and 12 at 5.4 eV.", "Light of 589 nm lies above the direct gap, so the index there is the real part of a complex one, which we haven't tested and which can change fast with the wavelength. The mean index rises by 0.0759 from 656 to 486 nm, for an Abbe number of 25.0, which doesn't count, since the crystal absorbs at or near those wavelengths.", "Sunlight (AM1.5G) offers 43.9 mA/cm² above the band gap of 1.12 eV, of which a film 500 nm thick on a mirror, with no reflection at its front, absorbs 26.9 by direct transitions. With only the radiative loss of a perfect absorber with that gap, a film's efficiency would be 20.1%. That is as uncertain as the absorption near the edge.", "The shift exceeds the gap that it corrects, so the strength of the absorption near the edge is uncertain. Where that absorption is strong, the index is uncertain too, even at long wavelengths. In a magnet one shift for all transitions is crude, and those within an ion's own shell, which colour many such crystals, are missing. With Tl and Pu, spin–orbit coupling could lower the edge by anything from almost nothing to about 1.2 eV, and no value from this spectrum is corrected for that. If p, d or f levels of Tl and Pu form a band edge, spin–orbit coupling mixes them, which can brighten a weak or forbidden transition, though not one that parity forbids, and can shrink the spread between polarisations. r²SCAN+rVV10 misplaces the f levels of Pu, so the transitions from or to them are unreliable.", "The remaining notes are on the crystal's structure and ground state.", "The ground state's moments on plutonium are the spins alone, without the orbital moments that spin–orbit coupling brings. The real moments on plutonium, and their order, may be quite different, or they may vanish.", "The magnetic order is undecided, since the lowest states are too close to rank with confidence.", "The gap depends on the order: in r²SCAN+rVV10 and on the same k-points, another state, with opposed spins and no net moment, has a gap that is 0.23 eV wider."]}, "run_times": {"this_property": ["HSE06 single point with band energies (14 atoms, 30 k-points, bands at 8 k-points, spin-polarised): 15 min on 16 vCPUs (Intel Xeon).", "HSE06 single point with band energies (14 atoms, 30 k-points, bands at 8 k-points, spin-polarised): 3.9 min on 32 vCPUs (Intel Xeon).", "PBEsol+U single point, 2 runs (14 atoms, 8 k-points, spin-polarised): 19 to 41 s each on 4 vCPUs (Intel Xeon).", "PBEsol+U search for the lowest filling of the orbitals (14 atoms, 8 k-points, spin-polarised, light settings): 2.0 min on 4 vCPUs (Intel Xeon).", "r²SCAN+rVV10 single point with independent-particle optics, 2 runs (14 atoms, 120 k-points, spin-polarised): 3.1 min (1 k-point for the optics, 47 empty bands) and 17 min (97 empty bands, k·p interpolation between the k-points) on 16 vCPUs (Intel Xeon).", "Together these used 12 vCPU-hours."]}}